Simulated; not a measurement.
{"formula": "LaCrS3", "space_group": "Pnma", "property": "electric field gradients and quadrupole couplings", "method": {"name": "r²SCAN", "program": "dft", "known_error": "In our tests on 74 crystals, none a known magnet or with a U, 83 quadrupole couplings lay typically 10% from the measured ones, but small ones can be far off, and in four salts with nearly degenerate d orbitals Fe's Mössbauer splittings were mostly 1.6 to 3 times too large."}, "notes": ["The gradients are for atoms at rest. Vzz is the tensor's principal value of largest size. A coupling is the size of eQVzz/h, for the isotope's tabulated quadrupole moment Q (Stone, IAEA, INDC(NDS)-0833, 2021). A site's number counts its element's sites in the structure's order.", "The gradients are those of the magnetic state, whose order, uneven filling of the orbitals or slight distortion can give a site a gradient or an asymmetry that the structure's symmetry forbids. Where it makes a site's atoms differ, the largest is given. An NQR line leaves out the hyperfine field of that order, which would split it.", "The remaining notes are on the crystal's structure and ground state.", "r²SCAN can choose the wrong magnetic order, or give one to a crystal that really has none."], "caution": "The crystal's structure or ground state is in some doubt; see the notes after the results.", "values": {"sites": {"La": {"Vzz_1e21_V_per_m2": -2.97, "asymmetry": 0.48, "Vzz_axis": "towards a neighbouring S", "isotope": "139La", "quadrupole_coupling_size_MHz": 14.8, "highest_NQR_line_MHz": 3.09}, "Cr": {"Vzz_1e21_V_per_m2": -2.61, "asymmetry": 0.51, "isotope": "53Cr", "quadrupole_coupling_size_MHz": 9.48, "highest_NQR_line_MHz": 4.95}, "S1": {"Vzz_1e21_V_per_m2": -2.88, "asymmetry": 0.3, "isotope": "33S", "quadrupole_coupling_size_MHz": 4.84, "highest_NQR_line_MHz": 2.45}, "S2": {"Vzz_1e21_V_per_m2": -5.51, "asymmetry": 0.5, "isotope": "33S", "quadrupole_coupling_size_MHz": 9.24, "highest_NQR_line_MHz": 4.81}, "S3": {"Vzz_1e21_V_per_m2": 1.5, "asymmetry": 0.79, "isotope": "33S", "quadrupole_coupling_size_MHz": 2.52, "highest_NQR_line_MHz": 1.38}}}, "structure": {"cell": {"a": 7.838, "b": 3.817, "c": 13.259}, "sites": [["La", "4c", 0.0881, 0.25, 0.1705], ["Cr", "4c", 0.3454, 0.25, 0.9475], ["S", "4c", 0.198, 0.25, 0.7896], ["S", "4c", 0.3337, 0.25, 0.5043], ["S", "4c", 0.4833, 0.25, 0.1076]], "relaxed_in": "r²SCAN", "starting_structure": "a calculated one from the Materials Project"}, "ground_state": {"method": "r²SCAN", "program": "dft", "energy_above_hull_meV_per_atom": 0, "magnetic_order": "antiferromagnetic"}, "notes_on_the_results": {"notes": ["The remaining notes are on the crystal's structure and ground state.", "Without a U, the gap in r²SCAN of a compound with moments on an open d shell can be several times too narrow."]}, "run_times": {"this_property": ["r²SCAN single point with electric field gradients (20 atoms, 120 k-points, spin-polarised): 58 s on 16 vCPUs (AMD EPYC)."]}}